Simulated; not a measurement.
{"formula": "LaSbSe", "space_group": "P4/nmm", "property": "electron–phonon coupling and superconductivity", "method": {"name": "An attempt at harmonic phonons and their coupling to the electrons by linear response in PBEsol, with spin–orbit coupling", "program": "dft", "known_error": "In our tests on 11 heavy superconductors it gave 0.4 to 3.4 times the measured transition temperatures, and typically 0.8 times."}, "notes": ["It's in PBEsol since we don't run r²SCAN's linear response with spin–orbit coupling."], "caution": "Some of these results are doubtful; see the notes after them.", "values": {"electron_phonon_coupling_lambda": null, "superconducting_temperature_K": null}, "structure": {"origin_choice": 2, "cell": {"a": 4.251, "c": 9.255}, "sites": [["La", "2c", 0.25, 0.25, 0.2973], ["Sb", "2a", 0.75, 0.25, 0], ["Se", "2c", 0.25, 0.25, 0.6293]], "relaxed_in": "r²SCAN+rVV10", "starting_structure": "a guess, made by putting other elements into another crystal's structure, and relaxing or resizing it with learned potentials"}, "ground_state": {"method": "r²SCAN+rVV10", "program": "dft", "energy_above_hull_meV_per_atom": 0, "magnetic_order": "none"}, "notes_on_the_results": {"notes": ["No value is given. On its mesh of k-points, and without spin–orbit coupling, PBEsol gives it a gap of about 0.2 eV, so the linear response wasn't started. The crystal may be a semiconductor, or a semimetal whose small pockets that mesh misses.", "The run wasn't on the structure given, but on the one to which it relaxes again in PBEsol without dispersion forces or spin–orbit coupling."]}, "run_times": {"this_property": ["PBEsol single point, 2 runs (6 atoms): 5 s (256 k-points) and 6 s (64 k-points) on 4 vCPUs (Intel Xeon).", "PBEsol relaxation, 2 runs (6 atoms): 9 s (100 k-points, 5 steps) and 11 s (256 k-points, 4 steps) on 4 vCPUs (Intel Xeon).", "Together these used 2.1 vCPU-minutes."]}}